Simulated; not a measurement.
{"formula": "Sn3AsTeS", "space_group": "P2_1/m", "property": "orbital make-up of the electronic states", "method": {"name": "r²SCAN+rVV10, with Löwdin's projections of the states", "program": "our DFT code", "known_error": "In our tests on 61 crystals, our DFT code and VASP agreed within 0.05 eV on a centre and 1 point on a share nine times in ten, but another choice of orbitals often changes a share by 10 to 60% of itself, and typically moves a centre by 0.1 eV, or by 0.3 for an early metal's d and 0.7 for a metal's p."}, "notes": ["Our DFT code projects the states on free atoms' orbitals, made orthogonal by Löwdin's method, and our own script averages over energy, so counts and shares are approximate.", "A shell's centre is the mean energy of the middle 80% of its filled states, over all its element's atoms, and its marks are the means around their 10% and 90% points. Its count includes its share of the bonds, so a formally empty shell has one too.", "Energies are from the Fermi level, and states are counted down to −17 eV. A shell may have gaps between its marks, so its centre is a mean and needn't be a level. Weight in a distant band can pull a mark far out, and the centre too.", "Densities of states are of both spins, and are converged to about 5%, except beside narrow peaks and in dips. Those at the Fermi level are averaged over about 0.1 eV, so beside a steep edge they take in its tail.", "The rest of the states lies in shells that aren't named, such as most elements' outer s, or in no orbital, as between the atoms.", "These states are calculated without spin–orbit coupling, which would split Sn 5p and Te 5p."], "structure": {"cell": {"a": 8.615, "b": 4.125, "c": 10.344, "beta": 87.07}, "sites": [["Sn", "2e", 0.1, 0.25, 0.1212], ["Sn", "2e", 0.3203, 0.25, 0.4371], ["Sn", "2e", 0.642, 0.25, 0.1374], ["As", "2e", 0.1318, 0.25, 0.858], ["Te", "2e", 0.6282, 0.25, 0.828], ["S", "2e", 0.6208, 0.25, 0.4017]], "relaxed_in": "r²SCAN+rVV10", "starting_structure": "a calculated one from the Alexandria database"}, "values": {"filled_shells": {"Sn 5s": {"electrons_per_atom": 1.7, "centre_eV": -6.39, "lower_mark_eV": -10.1, "upper_mark_eV": -1.4}, "Sn 5p": {"electrons_per_atom": 1.9, "centre_eV": null, "lower_mark_eV": null, "upper_mark_eV": -1.2}, "As 4s": {"electrons_per_atom": 1.7, "centre_eV": -10.66, "lower_mark_eV": -12.4, "upper_mark_eV": -5.1}, "As 4p": {"electrons_per_atom": 3.6, "centre_eV": -3.02, "lower_mark_eV": -7.2, "upper_mark_eV": -0.9}, "Te 5s": {"electrons_per_atom": 1.8, "centre_eV": -11.41, "lower_mark_eV": -12.3, "upper_mark_eV": -7.2}, "Te 5p": {"electrons_per_atom": 4.3, "centre_eV": -2.95, "lower_mark_eV": -6.4, "upper_mark_eV": -1.0}, "S 3p": {"electrons_per_atom": 4.6, "centre_eV": -3.88, "lower_mark_eV": -7.4, "upper_mark_eV": -1.7}}, "states_at_the_fermi_level_per_eV_per_atom": 0.31, "mean_states_per_eV_per_atom_in_ranges_from_the_fermi_level": {"−1.5 to 0 eV": 0.38, "−0.3 to 0 eV": 0.3, "0 to 0.3 eV": 0.33, "0 to 1.5 eV": 0.27}, "shares_at_the_fermi_level_percent": {"Sn 5p": 25, "As 4p": 22, "Sn 5s": 22, "Te 5p": 21, "S 3p": 4, "As 4s": 1, "Te 5s": 1, "the rest": 3}, "states_at_the_fermi_level_per_eV_per_atom_of_its_element": {"Sn 5s": 0.13, "Sn 5p": 0.16, "As 4s": 0.027, "As 4p": 0.42, "Te 5s": 0.022, "Te 5p": 0.4, "S 3p": 0.071}}, "ground_state": {"method": "r²SCAN+rVV10", "program": "our DFT code", "energy_above_hull_meV_per_atom": 112, "magnetic_order": "none"}, "notes_on_the_results": {"notes": ["Part of Sn 5p lies far down, among the s bands, which pull its lower mark down to −11.8 eV, and can pull its centre too, which comes out at −4.18 eV, so neither is given as a value.", "Within 1.5 eV of the Fermi level the density of states, per eV and atom and averaged over about 0.1 eV, is highest (0.70) at the lower end of that range. Within 1.5 eV of the Fermi level it is lowest (0.091) at +0.65 eV."]}, "run_times": {"this_property": ["Our DFT code, r²SCAN+rVV10 single point with density of states (12 atoms, 144 k-points, 896-point k-mesh for the density of states): 59 s on 16 vCPUs (AMD EPYC)."]}}